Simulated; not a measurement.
{"fragment": "OC(O)CHC(O)O", "formula": "C3HO4", "face": "Pt(111)", "about": "Part of a network of reactions for the thermal atomic layer deposition of Pt on itself. The slab was cut from the crystal at rev-vdW-DF2's lattice (a = 3.954 Å), and is 6.8 Å thick, with its lowest 50% of atoms held. In rev-vdW-DF2's tests of this slab with Cl, CO and an adatom, a finer k-mesh than the energies' moved an energy of adsorption by up to 0.02 eV (1.5%), a wider cell (where the site was the same) by 0.03 eV (1.7%), and more held layers by 0.04 eV (2.7%), where the percentages are of those energies' mean size.", "method": "Plane-wave PAW DFT. rev-vdW-DF2 made the structures and vibrations, from starts that learned potentials proposed, and r²SCAN+rVV10, optB88-vdW and RPBE are single points on those structures. optB88-vdW is close kin to rev-vdW-DF2, so their agreement shows little, and RPBE has no dispersion, so it binds large fragments too weakly. A star marks what is adsorbed. Each fragment is alone in its cell on a clean face, where a film that grows is crowded and rough. Energies are electronic, with no zero-point energy unless they say so. The slab is Pt76, with its lowest 38 atoms held, in a cell of 1.29 nm² by 25 Å, with a dipole correction. Its k-mesh is 2×2 shifted for structures and 3×3 shifted for energies, which are extrapolated from a Gaussian smearing of 0.2 eV. Each energy had a search for lower electronic states. rev-vdW-DF2's also tested for a magnet, and the other methods have spin only where it found one. Free molecules and solids were relaxed in rev-vdW-DF2 too, in cells and meshes of their own, and each method has one cutoff for them and the slab. Atoms count as bonded within 1.22 times the sum of their covalent radii plus 0.1 Å, and hollows of different stacking aren't told apart. Wavenumbers are with the slab held still, so by the reduced mass the stretch of a bond to one of its atoms is too low, by up to about half where that atom is much the lighter.", "search": "The learned potential PET-MAD relaxed 112 starts, which were made by docking it at random sites. It then tried 96 changes to the lowest. Another learned potential relaxed 144 more starts. DFT relaxed 4 of the proposed structures.", "known_errors": ["Against 9 binding energies of H, O and small molecules on Ru, Rh and Ir, derived from measurements, the mean absolute error was 0.33 eV (29% of the mean size) in rev-vdW-DF2, 0.49 (43%) in r²SCAN+rVV10, 0.33 (29%) in optB88-vdW and 0.29 (25%) in RPBE. In rev-vdW-DF2, all of them were too strong. RPBE's error is mostly that of NH₃ and two alkanes, which it binds too weakly or not at all. In rev-vdW-DF2, 7 differences between them of over 0.2 eV (0.61 on average) were 25% off, and 100% had the right sign. So rev-vdW-DF2 missed our pass mark (0.2 eV and 25%, with differences under 50% off and 85% right in sign). Trends between faces are barely tested. No measured case had a halogen, a precursor or a large ligand, or was on Mo or a compound.", "A random 75 early fragments were searched again, about three times as hard and from another seed. In rev-vdW-DF2 that found a state over 0.1 eV lower (3% of a mean formation energy) in 6 of them, by at most 0.8 eV. The larger ones among them had had about 50 to 65 starts on PET-MAD, where later ones have 112."], "first_starts_that_became_something_else_on_PET-MAD": {"cyclo[C(O)CH(C(O)2)O]*": 6}, "formation_energy_eV": {"reaction": "4 H2O(g) + 3 CH4(g) → OC(O)CHC(O)O* + 9.5 H2(g)", "rev-vdW-DF2": 6.08, "r²SCAN+rVV10": 6.37, "optB88-vdW": 5.89, "RPBE": 8.14, "range": "2.25 eV, 34% of their mean size (0.48 eV without RPBE)", "signs": "agree"}, "in_rev-vdW-DF2": {"bonded": "O to 1 Pt (×3); C to 1 Pt", "bonds_to_the_slab_Å": {"O1–Pt(s)": [2.12], "O3–Pt(s)": [2.1], "C4–Pt(s)": [2.12], "O8–Pt(s)": [2.03]}, "own_bonds_Å": {"O1–C2": 1.29, "C2–O3": 1.29, "C2–C4": 1.5, "C4–H5": 1.1, "C4–C6": 1.52, "C6–O7": 1.22, "C6–O8": 1.32}, "bader_charge_e": -0.97, "bader_charges_e": {"O1": -1.02, "C2": 1.46, "O3": -1.02, "C4": -0.06, "H5": 0.09, "C6": 1.58, "O7": -1.04, "O8": -0.96}, "work_function_eV": {"clean": 5.95, "with_it": 6.65}, "d_band_centre_of_the_bonded_atoms_when_clean_eV": -2.18, "largest_move_of_a_slab_atom_Å": 0.13, "wavenumbers_cm-1": "55 97 114 128 191 277 303 308 322 403 530 591 661 691 732 871 919 969 1184 1213 1236 1314 1636 3030", "poses_and_their_eV_above_it_on_the_structures_mesh": [["O to 1 Pt (×3); C to 1 Pt", 0.0], ["O to 1 Pt (×4); C to 1 Pt", 0.12]], "structure_Å": "O1 0.00 0.00 2.10; C2 0.92 -0.91 2.13; O3 2.18 -0.62 2.06; C4 0.51 -2.35 2.18; H5 -0.45 -2.50 2.68; C6 1.58 -3.24 2.79; O7 1.50 -3.50 3.98; O8 2.61 -3.69 2.09; Pt(s) -0.17 0.43 0.03; Pt(s) 2.55 -0.70 0.00; Pt(s) 0.20 -2.49 0.10; Pt(s) 2.79 -3.55 0.07"}, "run_times": ["a search for a fragment's poses with the learned potential PET-MAD (84 atoms): 589 s on 16 vCPUs (Intel Xeon).", "relaxations with a learned potential, and not DFT (84 atoms): 23 s on one shared H100.", "rev-vdW-DF2 relaxation of a slab, 5 runs (76 to 84 atoms): 85 to 134 s each on 16 vCPUs (AMD EPYC, Intel Xeon).", "rev-vdW-DF2 single point on a slab, with a search for lower electronic states, 3 runs (76 to 84 atoms): 26 to 627 s each on 16 vCPUs (AMD EPYC, Intel Xeon).", "r²SCAN+rVV10 single point on a slab, with a search for lower electronic states, 2 runs (76 to 84 atoms): 201 to 219 s each on 16 vCPUs (AMD EPYC).", "optB88-vdW single point on a slab, with a search for lower electronic states, 2 runs (76 to 84 atoms): 106 to 314 s each on 16 vCPUs (AMD EPYC, Intel Xeon).", "RPBE single point on a slab, with a search for lower electronic states, 2 runs (76 to 84 atoms): 67 to 88 s each on 16 vCPUs (AMD EPYC, Intel Xeon).", "rev-vdW-DF2 force constants of an adsorbate by finite differences in the DFT code, 2 runs (84 atoms): 611 to 988 s each on 16 vCPUs (AMD EPYC, Intel Xeon)."]}